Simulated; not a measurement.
{"formula": "Sr2Au3Zn4Sn", "space_group": "P-4m2", "property": "Mössbauer parameters", "of": {"nucleus": "197Au"}, "method": {"name": "r²SCAN", "program": "dft", "known_error": "Those of linear gold(I) were 11 to 38% too small, and those of square-planar gold(III) up to 1.9 mm/s off, most of all where the measured one is near zero."}, "notes": ["Spin–orbit coupling is left out, which can move the gradients at and beside Au and Sn. In our tests it moved some heavy elements' by next to nothing, and Bi's in Bi₂Se₃ by over half.", "The line was fitted to shifts from −1.47 to +2.45 mm/s, so one outside that range may be further off."], "caution": "Some of these results are doubtful; see the notes after them.", "structure": {"cell": {"a": 4.422, "c": 11.077}, "sites": [["Sr", "2g", 0, 0.5, 0.2555], ["Au", "1a", 0, 0, 0], ["Au", "2g", 0, 0.5, 0.6268], ["Zn", "1c", 0.5, 0.5, 0.5], ["Zn", "1d", 0, 0, 0.5], ["Zn", "2g", 0, 0.5, 0.858], ["Sn", "1b", 0.5, 0.5, 0]], "relaxed_in": "r²SCAN", "starting_structure": "a calculated one from the Alexandria database"}, "values": {"sites": {"Au1": {"isomer_shift_mm_per_s": null, "quadrupole_splitting_mm_per_s": null}, "Au2": {"isomer_shift_mm_per_s": null, "quadrupole_splitting_mm_per_s": -1.43, "Vzz_1e21_V_per_m2": -13.5, "asymmetry": 0.06, "Vzz_axis": "along c (towards a neighbouring Zn)"}}}, "ground_state": {"method": "r²SCAN", "program": "dft", "energy_above_hull_meV_per_atom": 34, "magnetic_order": "none"}, "notes_on_the_results": {"notes": ["The parameters are for atoms at rest. Velocities are for the γ ray of 77.3 keV. The splitting has the sign of eQVzz, for the ground level's tabulated quadrupole moment Q of +547 mb (Stone, IAEA, INDC(NDS)-0833, 2021). A site's number counts its element's sites in the structure's order.", "At Au1 the isomer shift comes out as +3.17 mm/s.", "At Au1 the calculation gives a quadrupole splitting of +0.01 mm/s, from Vzz = +0.113 along c and η = 0 (a coarser mesh of k-points changes it by 0.11 mm/s), with Vzz in 10²¹ V/m². The mesh changes the quadrupole splitting by more than its size, so it isn't given as a value.", "At Au2 the isomer shift comes out as +5.32 mm/s.", "By Löwdin's projections in the DFT code, Au1's d orbitals hold 9.72 electrons, and dxy + dx²−y² − (dxz + dyz)/2 − dz² is −0.01, with z along the axis of Vzz; Au2's d orbitals hold 9.74 electrons, and dxy + dx²−y² − (dxz + dyz)/2 − dz² is 0.00, with z along the axis of Vzz. These counts move charge from anions to cations, so they compare only between sites with like neighbours, and to about 0.03 electron. A positive imbalance makes Vzz more positive, but uneven p orbitals, which aren't counted, often outweigh it.", "The isomer shift is against a source in Pt, from the density at the nucleus by a straight line that is fitted to the measured shifts of 12 sites. It misses those by nearly a fifth of their range, so the shift isn't given as a value."]}, "run_times": {"this_property": ["r²SCAN single point with electric field gradients (10 atoms, 1,960 k-points): 92 s on 4 vCPUs (Intel Xeon).", "r²SCAN single point with electric field gradients on a coarser k-mesh as a check (10 atoms, 800 k-points): 86 s on 4 vCPUs (Intel Xeon).", "r²SCAN single point (10 atoms, 384 k-points): 40 s on 4 vCPUs (AMD EPYC).", "Together these used 15 vCPU-minutes."]}}